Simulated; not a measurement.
{"material": "amorphous Sc₀.₇Ca₀.₃O₁.₃₅ on 4H-SiC", "family": "amorphous insulators on GaN and silicon carbide", "design": {"channel": "4H-SiC", "host": "Sc", "guest": "Ca", "share": 0.3, "nitrogen": 0}, "what": "one periodic stack of amorphous Sc₀.₇Ca₀.₃O₁.₃₅ and 4H-SiC(0001), with two interfaces", "formula": "Ca13Sc30C120H24O70Si120", "method": "Quenched from the melt with the learned potential PET-MAD, and partly relaxed in r²SCAN with the channel's inner planes held. The barriers use this stack's line-up, HSE06 edges for the channel, and dielectric-dependent PBE0 edges for the vibrating glass. The channel is two mirrored halves, whose backs are capped with hydrogen and face each other across a gap.", "check_against_measurements": {"summary": "Barriers for holes were compared with 18 photoemission values from three groups, mostly of simple oxides on GaN. A change of insulator within one group's values was 0.63 eV off, against 1.03 eV for predicting no change, but among the metal oxides alone it was hardly better than predicting no change. Barriers for electrons failed the same check (1.6 eV off, no better than no change), and oxynitrides, the interface's own dipole and the other properties are unchecked.", "properties": {"barrier for holes": {"bar": "missed, with an error in a change of 0.63 eV, where 0.5 was allowed and predicting no change gives 1.03", "least_change_taken_as_resolved": "0.65 eV"}}, "failed": {"barrier for electrons": "an error in a change of 1.63 eV, against a bar of 0.50 and 1.60 for predicting no change"}}, "known_limit": "Against 12 measured cases on GaN and SiC, ten of this method's conduction edges were within about 0.8 eV, as often high as low. MgO's was about 3 eV too low, and that of an oxide of Al and Ti 1.5 eV too high. So a change in the barrier for electrons between insulators was no better than predicting none.", "caveats": ["By our own rule, a cell is partly crystallised if its cations' strongest Bragg peak is over half a perfect crystal's. Glassy ones have 0.15 to 0.4 of it, and some lie between.", "The hybrid's gaps of these glasses can miss those of real films by about 2 eV either way. Silica's is 9.9 eV against a measured 8.9 (Afanas'ev and Stesmans, 2000), and MgO's barriers on GaN are 2.3 eV for holes and 0.1 for electrons, against a measured 1.2 and 2.8 (Supardan and colleagues, 2019)."], "quench_ps": 13.8, "partly_crystallised": false, "strongest_bragg_peak_of_the_cations": 0.25, "barriers_ev": {"electrons": -0.002, "holes": 2.624}, "r2scan_gap_at_one_k_point_ev": 1.971, "largest_force_left_ev_angstrom": 0.046, "structure_from_learned_potential": {"lattice_angstrom": [[9.228, 5.328, 0.0], [-9.228, 5.328, 0.0], [0.0, 0.0, 47.072]], "sites_fractional": [["Si", 0.0002, 0.5018, 0.5823], ["Si", 0.1678, 0.8359, 0.5827], ["Si", 0.9986, 0.0012, 0.5823], ["Si", 0.1666, 0.3362, 0.582], ["Si", 0.3339, 0.6676, 0.5823], ["Si", 0.3277, 0.1702, 0.5826], ["Si", 0.501, 0.5033, 0.5822], ["Si", 0.6687, 0.8403, 0.5818], ["Si", 0.5037, 0.0023, 0.5839], ["Si", 0.6592, 0.3286, 0.5837], ["Si", 0.8331, 0.6678, 0.5826], ["Si", 0.8375, 0.1741, 0.582], ["C", 0.1676, 0.6694, 0.5691], ["C", 0.3346, 0.0035, 0.5702], ["C", 0.1627, 0.1679, 0.5684], ["C", 0.3344, 0.5019, 0.5688], ["C", 0.4995, 0.8345, 0.5693], ["C", 0.4972, 0.3351, 0.5692], ["C", 0.6681, 0.6702, 0.5693], ["C", 0.8348, 0.0036, 0.5686], ["C", 0.6665, 0.168, 0.5689], ["C", 0.8302, 0.4991, 0.5701], ["C", 0.9999, 0.834, 0.5694], ["C", 0.0036, 0.3393, 0.5683], ["Si", 0.1669, 0.6672, 0.5289], ["Si", 0.3339, 0.0007, 0.5295], ["Si", 0.1657, 0.1668, 0.5286], ["Si", 0.3334, 0.5002, 0.5287], ["Si", 0.4998, 0.8338, 0.529], ["Si", 0.4995, 0.3334, 0.529], ["Si", 0.667, 0.6672, 0.5289], ["Si", 0.8336, 0.0006, 0.5287], ["Si", 0.6663, 0.1668, 0.5291], ["Si", 0.8325, 0.4994, 0.5293], ["Si", 0.9999, 0.8333, 0.5289], ["Si", 0.0007, 0.3345, 0.5286], ["C", 0.1667, 0.5, 0.5154], ["C", 0.3333, 0.8333, 0.5154], ["C", 0.1667, 1.0, 0.5154], ["C", 0.3333, 0.3333, 0.5154], ["C", 0.5, 0.6667, 0.5154], ["C", 0.5, 0.1667, 0.5154], ["C", 0.6667, 0.5, 0.5154], ["C", 0.8333, 0.8333, 0.5154], ["C", 0.6667, 1.0, 0.5154], ["C", 0.8333, 0.3333, 0.5154], ["C", 0.0, 0.6667, 0.5154], ["C", 0.0, 0.1667, 0.5154], ["Si", 0.1667, 0.5, 0.4752], ["Si", 0.3333, 0.8333, 0.4752], ["Si", 0.1667, 1.0, 0.4752], ["Si", 0.3333, 0.3333, 0.4752], ["Si", 0.5, 0.6667, 0.4752], ["Si", 0.5, 0.1667, 0.4752], ["Si", 0.6667, 0.5, 0.4752], ["Si", 0.8333, 0.8333, 0.4752], ["Si", 0.6667, 1.0, 0.4752], ["Si", 0.8333, 0.3333, 0.4752], ["Si", 0.0, 0.6667, 0.4752], ["Si", 0.0, 0.1667, 0.4752], ["C", 0.1667, 0.6667, 0.4618], ["C", 0.3333, 0.0, 0.4618], ["C", 0.1667, 0.1667, 0.4618], ["C", 0.3333, 0.5, 0.4618], ["C", 0.5, 0.8333, 0.4618], ["C", 0.5, 0.3333, 0.4618], ["C", 0.6667, 0.6667, 0.4618], ["C", 0.8333, 0.0, 0.4618], ["C", 0.6667, 0.1667, 0.4618], ["C", 0.8333, 0.5, 0.4618], ["C", 0.0, 0.8333, 0.4618], ["C", 0.0, 0.3333, 0.4618], ["Si", 0.1667, 0.6667, 0.4217], ["Si", 0.3333, 0.0, 0.4217], ["Si", 0.1667, 0.1667, 0.4217], ["Si", 0.3333, 0.5, 0.4217], ["Si", 0.5, 0.8333, 0.4217], ["Si", 0.5, 0.3333, 0.4217], ["Si", 0.6667, 0.6667, 0.4217], ["Si", 0.8333, 0.0, 0.4217], ["Si", 0.6667, 0.1667, 0.4217], ["Si", 0.8333, 0.5, 0.4217], ["Si", 0.0, 0.8333, 0.4217], ["Si", 0.0, 0.3333, 0.4217], ["C", 1.0, 0.5, 0.4084], ["C", 0.1667, 0.8333, 0.4084], ["C", 0.0, 0.0, 0.4084], ["C", 0.1667, 0.3333, 0.4084], ["C", 0.3333, 0.6667, 0.4084], ["C", 0.3333, 0.1667, 0.4084], ["C", 0.5, 0.5, 0.4084], ["C", 0.6667, 0.8333, 0.4084], ["C", 0.5, 1.0, 0.4084], ["C", 0.6667, 0.3333, 0.4084], ["C", 0.8333, 0.6667, 0.4084], ["C", 0.8333, 0.1667, 0.4084], ["Si", 1.0, 0.5, 0.3682], ["Si", 0.1667, 0.8333, 0.3682], ["Si", 0.0, 0.0, 0.3682], ["Si", 0.1667, 0.3333, 0.3682], ["Si", 0.3333, 0.6667, 0.3682], ["Si", 0.3333, 0.1667, 0.3682], ["Si", 0.5, 0.5, 0.3682], ["Si", 0.6667, 0.8333, 0.3682], ["Si", 0.5, 1.0, 0.3682], ["Si", 0.6667, 0.3333, 0.3682], ["Si", 0.8333, 0.6667, 0.3682], ["Si", 0.8333, 0.1667, 0.3682], ["C", 0.1667, 0.6667, 0.3548], ["C", 0.3333, 0.0, 0.3548], ["C", 0.1667, 0.1667, 0.3548], ["C", 0.3333, 0.5, 0.3548], ["C", 0.5, 0.8333, 0.3548], ["C", 0.5, 0.3333, 0.3548], ["C", 0.6667, 0.6667, 0.3548], ["C", 0.8333, 0.0, 0.3548], ["C", 0.6667, 0.1667, 0.3548], ["C", 0.8333, 0.5, 0.3548], ["C", 0.0, 0.8333, 0.3548], ["C", 0.0, 0.3333, 0.3548], ["H", 0.1667, 0.6667, 0.3321], ["H", 0.3333, 0.0, 0.3321], ["H", 0.1667, 0.1667, 0.3321], ["H", 0.3333, 0.5, 0.3321], ["H", 0.5, 0.8333, 0.3321], ["H", 0.5, 0.3333, 0.3321], ["H", 0.6667, 0.6667, 0.3321], ["H", 0.8333, 0.0, 0.3321], ["H", 0.6667, 0.1667, 0.3321], ["H", 0.8333, 0.5, 0.3321], ["H", 0.0, 0.8333, 0.3321], ["H", 0.0, 0.3333, 0.3321], ["Si", 0.002, 0.5045, 0.0023], ["Si", 0.1687, 0.84, 0.9992], ["Si", 0.9983, 0.0023, 0.0012], ["Si", 0.1662, 0.3391, 0.9978], ["Si", 0.3331, 0.6721, 0.9998], ["Si", 0.335, 0.171, 0.9982], ["Si", 0.5, 0.505, 0.9988], ["Si", 0.6698, 0.8378, 0.9998], ["Si", 0.5004, 0.0025, 0.0001], ["Si", 0.6685, 0.3335, 0.9998], ["Si", 0.8351, 0.6681, 0.0015], ["Si", 0.8315, 0.1675, 0.9994], ["C", 0.1681, 0.6731, 0.0138], ["C", 0.3345, 0.0044, 0.013], ["C", 0.1678, 0.1715, 0.0122], ["C", 0.3328, 0.5036, 0.0125], ["C", 0.5017, 0.836, 0.0129], ["C", 0.5016, 0.3368, 0.0118], ["C", 0.6681, 0.67, 0.0133], ["C", 0.8332, 0.0033, 0.0139], ["C", 0.6665, 0.1678, 0.0135], ["C", 0.8327, 0.5005, 0.0141], ["C", 0.0015, 0.8362, 0.0135], ["C", 0.999, 0.3343, 0.013], ["Si", 0.1673, 0.6683, 0.0537], ["Si", 0.3334, 0.0009, 0.0532], ["Si", 0.1673, 0.1681, 0.0529], ["Si", 0.333, 0.5004, 0.0529], ["Si", 0.5003, 0.8336, 0.0533], ["Si", 0.5, 0.3337, 0.0528], ["Si", 0.6666, 0.6672, 0.0534], ["Si", 0.8331, 0.0006, 0.0537], ["Si", 0.6666, 0.1668, 0.0535], ["Si", 0.8327, 0.4996, 0.0539], ["Si", 0.0006, 0.8339, 0.0536], ["Si", 0.9999, 0.3329, 0.0533], ["C", 0.1667, 0.5, 0.0667], ["C", 0.3333, 0.8333, 0.0667], ["C", 0.1667, 1.0, 0.0667], ["C", 0.3333, 0.3333, 0.0667], ["C", 0.5, 0.6667, 0.0667], ["C", 0.5, 0.1667, 0.0667], ["C", 0.6667, 0.5, 0.0667], ["C", 0.8333, 0.8333, 0.0667], ["C", 0.6667, 1.0, 0.0667], ["C", 0.8333, 0.3333, 0.0667], ["C", 0.0, 0.6667, 0.0667], ["C", 0.0, 0.1667, 0.0667], ["Si", 0.1667, 0.5, 0.107], ["Si", 0.3333, 0.8333, 0.107], ["Si", 0.1667, 1.0, 0.107], ["Si", 0.3333, 0.3333, 0.107], ["Si", 0.5, 0.6667, 0.107], ["Si", 0.5, 0.1667, 0.107], ["Si", 0.6667, 0.5, 0.107], ["Si", 0.8333, 0.8333, 0.107], ["Si", 0.6667, 1.0, 0.107], ["Si", 0.8333, 0.3333, 0.107], ["Si", 0.0, 0.6667, 0.107], ["Si", 0.0, 0.1667, 0.107], ["C", 0.1667, 0.6667, 0.1204], ["C", 0.3333, 0.0, 0.1204], ["C", 0.1667, 0.1667, 0.1204], ["C", 0.3333, 0.5, 0.1204], ["C", 0.5, 0.8333, 0.1204], ["C", 0.5, 0.3333, 0.1204], ["C", 0.6667, 0.6667, 0.1204], ["C", 0.8333, 0.0, 0.1204], ["C", 0.6667, 0.1667, 0.1204], ["C", 0.8333, 0.5, 0.1204], ["C", 0.0, 0.8333, 0.1204], ["C", 0.0, 0.3333, 0.1204], ["Si", 0.1667, 0.6667, 0.1605], ["Si", 0.3333, 0.0, 0.1605], ["Si", 0.1667, 0.1667, 0.1605], ["Si", 0.3333, 0.5, 0.1605], ["Si", 0.5, 0.8333, 0.1605], ["Si", 0.5, 0.3333, 0.1605], ["Si", 0.6667, 0.6667, 0.1605], ["Si", 0.8333, 0.0, 0.1605], ["Si", 0.6667, 0.1667, 0.1605], ["Si", 0.8333, 0.5, 0.1605], ["Si", 0.0, 0.8333, 0.1605], ["Si", 0.0, 0.3333, 0.1605], ["C", 1.0, 0.5, 0.1737], ["C", 0.1667, 0.8333, 0.1737], ["C", 0.0, 0.0, 0.1737], ["C", 0.1667, 0.3333, 0.1737], ["C", 0.3333, 0.6667, 0.1737], ["C", 0.3333, 0.1667, 0.1737], ["C", 0.5, 0.5, 0.1737], ["C", 0.6667, 0.8333, 0.1737], ["C", 0.5, 1.0, 0.1737], ["C", 0.6667, 0.3333, 0.1737], ["C", 0.8333, 0.6667, 0.1737], ["C", 0.8333, 0.1667, 0.1737], ["Si", 1.0, 0.5, 0.214], ["Si", 0.1667, 0.8333, 0.214], ["Si", 0.0, 0.0, 0.214], ["Si", 0.1667, 0.3333, 0.214], ["Si", 0.3333, 0.6667, 0.214], ["Si", 0.3333, 0.1667, 0.214], ["Si", 0.5, 0.5, 0.214], ["Si", 0.6667, 0.8333, 0.214], ["Si", 0.5, 1.0, 0.214], ["Si", 0.6667, 0.3333, 0.214], ["Si", 0.8333, 0.6667, 0.214], ["Si", 0.8333, 0.1667, 0.214], ["C", 0.1667, 0.6667, 0.2274], ["C", 0.3333, 0.0, 0.2274], ["C", 0.1667, 0.1667, 0.2274], ["C", 0.3333, 0.5, 0.2274], ["C", 0.5, 0.8333, 0.2274], ["C", 0.5, 0.3333, 0.2274], ["C", 0.6667, 0.6667, 0.2274], ["C", 0.8333, 0.0, 0.2274], ["C", 0.6667, 0.1667, 0.2274], ["C", 0.8333, 0.5, 0.2274], ["C", 0.0, 0.8333, 0.2274], ["C", 0.0, 0.3333, 0.2274], ["H", 0.1667, 0.6667, 0.2501], ["H", 0.3333, 0.0, 0.2501], ["H", 0.1667, 0.1667, 0.2501], ["H", 0.3333, 0.5, 0.2501], ["H", 0.5, 0.8333, 0.2501], ["H", 0.5, 0.3333, 0.2501], ["H", 0.6667, 0.6667, 0.2501], ["H", 0.8333, 0.0, 0.2501], ["H", 0.6667, 0.1667, 0.2501], ["H", 0.8333, 0.5, 0.2501], ["H", 0.0, 0.8333, 0.2501], ["H", 0.0, 0.3333, 0.2501], ["O", 0.1864, 0.9443, 0.906], ["Sc", 0.8409, 0.4942, 0.942], ["Sc", 0.6319, 0.0544, 0.8757], ["O", 0.2917, 0.3287, 0.6725], ["Sc", 0.3349, 0.8553, 0.9372], ["O", 0.8361, 0.6575, 0.9664], ["O", 0.5079, 0.5216, 0.9646], ["Ca", 0.4103, 0.9203, 0.8229], ["O", 0.675, 0.8502, 0.6169], ["O", 0.7975, 0.2846, 0.6755], ["O", 0.6939, 0.9029, 0.7077], ["O", 0.8559, 0.1902, 0.6153], ["Ca", 0.6238, 0.5793, 0.7659], ["Sc", 0.1455, 0.1689, 0.6435], ["Sc", 0.0264, 0.3925, 0.7505], ["O", 0.8083, 0.7189, 0.7331], ["O", 0.8409, 0.6981, 0.7924], ["Sc", 0.0896, 0.5382, 0.8231], ["O", 0.9716, 0.4728, 0.9119], ["O", 0.1791, 0.3405, 0.6172], ["O", 0.8588, 0.9953, 0.7849], ["O", 0.5866, 0.8772, 0.8517], ["Sc", 0.9331, 0.6544, 0.7074], ["Sc", 0.6508, 0.1515, 0.9365], ["O", 0.885, 0.4988, 0.8267], ["Sc", 0.4716, 0.1593, 0.7629], ["O", 0.6702, 0.5479, 0.8539], ["Ca", 0.6678, 0.3089, 0.7101], ["O", 0.0042, 0.5108, 0.6173], ["O", 0.1805, 0.4149, 0.7223], ["O", 0.3246, 0.6551, 0.6175], ["Ca", 0.7098, 0.2556, 0.8199], ["O", 0.771, 0.1001, 0.9101], ["O", 0.6352, 0.0323, 0.7996], ["O", 0.438, 0.0263, 0.687], ["Sc", 0.9894, 0.329, 0.6886], ["O", 0.0218, 0.6815, 0.6677], ["O", 0.0325, 0.0812, 0.9109], ["O", 0.7799, 0.8233, 0.9115], ["Sc", 0.9137, 0.0187, 0.702], ["Ca", 0.63, 0.7191, 0.8732], ["O", 0.1761, 0.8583, 0.964], ["O", 0.5141, 0.1151, 0.851], ["O", 0.4995, 0.0016, 0.9653], ["O", 0.1922, 0.5312, 0.67], ["O", 0.9513, 0.6868, 0.876], ["Sc", 0.7682, 0.9839, 0.8248], ["Ca", 0.9746, 0.2649, 0.8854], ["O", 0.6383, 0.3164, 0.6179], ["Sc", 0.8578, 0.6794, 0.834], ["O", 0.1106, 0.0874, 0.7215], ["Ca", 0.8106, 0.4631, 0.6462], ["Sc", 0.7619, 0.4769, 0.8822], ["Sc", 0.1572, 0.0307, 0.9416], ["O", 0.3194, 0.6832, 0.9651], ["O", 0.9087, 0.1938, 0.726], ["Sc", 0.1557, 0.5165, 0.9416], ["Sc", 0.6634, 0.6744, 0.7014], ["O", 0.1957, 0.7315, 0.8397], ["Sc", 0.3369, 0.496, 0.643], ["Ca", 0.4449, 0.1267, 0.6436], ["O", 0.9899, 0.9967, 0.9664], ["Sc", 0.1609, 0.6575, 0.6406], ["O", 0.1611, 0.8272, 0.618], ["Ca", 0.9772, 0.8971, 0.7634], ["Ca", 0.8609, 0.5087, 0.7766], ["O", 0.1619, 0.3578, 0.9633], ["Sc", 0.0063, 0.8401, 0.6448], ["Sc", 0.2883, 0.3009, 0.7145], ["O", 0.2611, 0.6804, 0.912], ["O", 0.0039, 0.9962, 0.6175], ["Sc", 0.2408, 0.0026, 0.7048], ["O", 0.6855, 0.8431, 0.9648], ["O", 0.4762, 0.531, 0.7249], ["O", 0.3283, 0.1671, 0.9634], ["O", 0.9278, 0.4832, 0.728], ["O", 0.83, 0.6729, 0.6186], ["O", 0.9727, 0.1529, 0.6699], ["Sc", 0.8487, 0.0099, 0.937], ["O", 0.0061, 0.5163, 0.9675], ["O", 0.3085, 0.1742, 0.6169], ["Sc", 0.5347, 0.9491, 0.7115], ["O", 0.6586, 0.2777, 0.9007], ["O", 0.7171, 0.545, 0.9166], ["O", 0.6137, 0.3642, 0.7754], ["O", 0.3741, 0.7634, 0.7241], ["Sc", 0.3434, 0.5933, 0.7033], ["Sc", 0.7677, 0.0959, 0.7647], ["O", 0.8181, 0.1539, 0.9645], ["O", 0.1189, 0.5607, 0.7796], ["O", 0.6852, 0.328, 0.9646], ["O", 0.5136, 0.0012, 0.6183], ["O", 0.3992, 0.2005, 0.7263], ["O", 0.8616, 0.8683, 0.8508], ["O", 0.5072, 0.5214, 0.6175], ["O", 0.8325, 0.8153, 0.6708], ["O", 0.8158, 0.1569, 0.8494], ["O", 0.111, 0.8236, 0.7272], ["Ca", 0.2394, 0.7764, 0.7583], ["O", 0.1618, 0.0109, 0.6668], ["Sc", 0.6797, 0.6673, 0.9442], ["Sc", 0.9696, 0.8862, 0.8886], ["Sc", 0.1222, 0.6427, 0.8804], ["O", 0.5994, 0.1016, 0.7411], ["O", 0.506, 0.6461, 0.67], ["O", 0.4828, 0.9988, 0.9102], ["Sc", 0.6698, 0.6983, 0.6393], ["Ca", 0.4094, 0.1383, 0.889], ["O", 0.1107, 0.4675, 0.8608], ["Ca", 0.7228, 0.0557, 0.6461], ["O", 0.8724, 0.2943, 0.7804], ["O", 0.3258, 0.9847, 0.7822], ["O", 0.7238, 0.5262, 0.6887]]}, "structure_after_r2scan": {"lattice_angstrom": [[9.228, 5.328, 0.0], [-9.228, 5.328, 0.0], [0.0, 0.0, 47.072]], "sites_fractional": [["Si", 0.0003, 0.4986, 0.5822], ["Si", 0.1678, 0.832, 0.5827], ["Si", 0.9982, 0.997, 0.5822], ["Si", 0.166, 0.3318, 0.5818], ["Si", 0.3337, 0.664, 0.5823], ["Si", 0.3283, 0.1666, 0.5824], ["Si", 0.5007, 0.5, 0.5819], ["Si", 0.6682, 0.8368, 0.5818], ["Si", 0.5037, 0.999, 0.5835], ["Si", 0.6582, 0.3246, 0.5836], ["Si", 0.8327, 0.6641, 0.5825], ["Si", 0.8372, 0.1716, 0.5818], ["C", 0.1677, 0.6663, 0.5691], ["C", 0.3344, 0.0002, 0.5702], ["C", 0.1627, 0.1643, 0.5685], ["C", 0.3338, 0.4986, 0.5689], ["C", 0.4992, 0.8312, 0.5693], ["C", 0.4971, 0.3323, 0.5692], ["C", 0.668, 0.6676, 0.5693], ["C", 0.8344, 0.0009, 0.5689], ["C", 0.6664, 0.1652, 0.5687], ["C", 0.8299, 0.4958, 0.5703], ["C", 0.9998, 0.8306, 0.5694], ["C", 0.0035, 0.3363, 0.5683], ["Si", 0.167, 0.6666, 0.5289], ["Si", 0.3338, 0.0001, 0.5294], ["Si", 0.1656, 0.1662, 0.5286], ["Si", 0.3332, 0.4996, 0.5287], ["Si", 0.4998, 0.8331, 0.5289], ["Si", 0.4993, 0.3329, 0.529], ["Si", 0.667, 0.6669, 0.5288], ["Si", 0.8336, 0.0002, 0.5288], ["Si", 0.6663, 0.1664, 0.529], ["Si", 0.8323, 0.4987, 0.5293], ["Si", 0.9999, 0.8327, 0.5289], ["Si", 0.0008, 0.334, 0.5286], ["C", 0.1667, 0.5, 0.5154], ["C", 0.3333, 0.8333, 0.5154], ["C", 0.1667, 1.0, 0.5154], ["C", 0.3333, 0.3333, 0.5154], ["C", 0.5, 0.6667, 0.5154], ["C", 0.5, 0.1667, 0.5154], ["C", 0.6667, 0.5, 0.5154], ["C", 0.8333, 0.8333, 0.5154], ["C", 0.6667, 1.0, 0.5154], ["C", 0.8333, 0.3333, 0.5154], ["C", 0.0, 0.6667, 0.5154], ["C", 0.0, 0.1667, 0.5154], ["Si", 0.1667, 0.5, 0.4752], ["Si", 0.3333, 0.8333, 0.4752], ["Si", 0.1667, 1.0, 0.4752], ["Si", 0.3333, 0.3333, 0.4752], ["Si", 0.5, 0.6667, 0.4752], ["Si", 0.5, 0.1667, 0.4752], ["Si", 0.6667, 0.5, 0.4752], ["Si", 0.8333, 0.8333, 0.4752], ["Si", 0.6667, 1.0, 0.4752], ["Si", 0.8333, 0.3333, 0.4752], ["Si", 0.0, 0.6667, 0.4752], ["Si", 0.0, 0.1667, 0.4752], ["C", 0.1667, 0.6667, 0.4618], ["C", 0.3333, 0.0, 0.4618], ["C", 0.1667, 0.1667, 0.4618], ["C", 0.3333, 0.5, 0.4618], ["C", 0.5, 0.8333, 0.4618], ["C", 0.5, 0.3333, 0.4618], ["C", 0.6667, 0.6667, 0.4618], ["C", 0.8333, 0.0, 0.4618], ["C", 0.6667, 0.1667, 0.4618], ["C", 0.8333, 0.5, 0.4618], ["C", 0.0, 0.8333, 0.4618], ["C", 0.0, 0.3333, 0.4618], ["Si", 0.1667, 0.6667, 0.4217], ["Si", 0.3333, 0.0, 0.4217], ["Si", 0.1667, 0.1667, 0.4217], ["Si", 0.3333, 0.5, 0.4217], ["Si", 0.5, 0.8333, 0.4217], ["Si", 0.5, 0.3333, 0.4217], ["Si", 0.6667, 0.6667, 0.4217], ["Si", 0.8333, 0.0, 0.4217], ["Si", 0.6667, 0.1667, 0.4217], ["Si", 0.8333, 0.5, 0.4217], ["Si", 0.0, 0.8333, 0.4217], ["Si", 0.0, 0.3333, 0.4217], ["C", 1.0, 0.5, 0.4084], ["C", 0.1667, 0.8333, 0.4084], ["C", 0.0, 0.0, 0.4084], ["C", 0.1667, 0.3333, 0.4084], ["C", 0.3333, 0.6667, 0.4084], ["C", 0.3333, 0.1667, 0.4084], ["C", 0.5, 0.5, 0.4084], ["C", 0.6667, 0.8333, 0.4084], ["C", 0.5, 1.0, 0.4084], ["C", 0.6667, 0.3333, 0.4084], ["C", 0.8333, 0.6667, 0.4084], ["C", 0.8333, 0.1667, 0.4084], ["Si", 1.0, 0.5, 0.3682], ["Si", 0.1667, 0.8333, 0.3682], ["Si", 0.0, 0.0, 0.3682], ["Si", 0.1667, 0.3333, 0.3682], ["Si", 0.3333, 0.6667, 0.3682], ["Si", 0.3333, 0.1667, 0.3682], ["Si", 0.5, 0.5, 0.3682], ["Si", 0.6667, 0.8333, 0.3682], ["Si", 0.5, 1.0, 0.3682], ["Si", 0.6667, 0.3333, 0.3682], ["Si", 0.8333, 0.6667, 0.3682], ["Si", 0.8333, 0.1667, 0.3682], ["C", 0.1667, 0.6667, 0.3548], ["C", 0.3333, 0.0, 0.3548], ["C", 0.1667, 0.1667, 0.3548], ["C", 0.3333, 0.5, 0.3548], ["C", 0.5, 0.8333, 0.3548], ["C", 0.5, 0.3333, 0.3548], ["C", 0.6667, 0.6667, 0.3548], ["C", 0.8333, 0.0, 0.3548], ["C", 0.6667, 0.1667, 0.3548], ["C", 0.8333, 0.5, 0.3548], ["C", 0.0, 0.8333, 0.3548], ["C", 0.0, 0.3333, 0.3548], ["H", 0.1667, 0.6667, 0.3321], ["H", 0.3333, 0.0, 0.3321], ["H", 0.1667, 0.1667, 0.3321], ["H", 0.3333, 0.5, 0.3321], ["H", 0.5, 0.8333, 0.3321], ["H", 0.5, 0.3333, 0.3321], ["H", 0.6667, 0.6667, 0.3321], ["H", 0.8333, 0.0, 0.3321], ["H", 0.6667, 0.1667, 0.3321], ["H", 0.8333, 0.5, 0.3321], ["H", 0.0, 0.8333, 0.3321], ["H", 0.0, 0.3333, 0.3321], ["Si", 0.0011, 0.5014, 0.0021], ["Si", 0.1677, 0.8367, 0.9995], ["Si", 0.9984, 0.9999, 0.0012], ["Si", 0.1655, 0.335, 0.9983], ["Si", 0.3321, 0.6682, 0.9999], ["Si", 0.3338, 0.1677, 0.9984], ["Si", 0.4989, 0.501, 0.9988], ["Si", 0.6692, 0.8344, 0.9996], ["Si", 0.4983, 0.999, 0.9999], ["Si", 0.6669, 0.3296, 0.9997], ["Si", 0.8344, 0.6654, 0.0015], ["Si", 0.8304, 0.1639, 0.9991], ["C", 0.1672, 0.6698, 0.0137], ["C", 0.3336, 0.0016, 0.0131], ["C", 0.1671, 0.1686, 0.0124], ["C", 0.3324, 0.5006, 0.0125], ["C", 0.501, 0.8331, 0.0125], ["C", 0.5008, 0.3339, 0.0118], ["C", 0.6671, 0.6669, 0.0132], ["C", 0.8329, 0.0004, 0.0136], ["C", 0.6653, 0.1644, 0.0132], ["C", 0.8321, 0.4978, 0.0138], ["C", 0.0006, 0.8335, 0.0134], ["C", 0.9981, 0.3316, 0.0128], ["Si", 0.1671, 0.6677, 0.0536], ["Si", 0.3333, 0.0004, 0.0532], ["Si", 0.1671, 0.1675, 0.0529], ["Si", 0.333, 0.4999, 0.0529], ["Si", 0.5003, 0.8331, 0.0531], ["Si", 0.4999, 0.3331, 0.0528], ["Si", 0.6664, 0.6667, 0.0533], ["Si", 0.833, 0.0001, 0.0535], ["Si", 0.6663, 0.1661, 0.0533], ["Si", 0.8326, 0.4991, 0.0538], ["Si", 0.0004, 0.8333, 0.0536], ["Si", 0.9995, 0.3323, 0.0532], ["C", 0.1667, 0.5, 0.0667], ["C", 0.3333, 0.8333, 0.0667], ["C", 0.1667, 1.0, 0.0667], ["C", 0.3333, 0.3333, 0.0667], ["C", 0.5, 0.6667, 0.0667], ["C", 0.5, 0.1667, 0.0667], ["C", 0.6667, 0.5, 0.0667], ["C", 0.8333, 0.8333, 0.0667], ["C", 0.6667, 1.0, 0.0667], ["C", 0.8333, 0.3333, 0.0667], ["C", 0.0, 0.6667, 0.0667], ["C", 0.0, 0.1667, 0.0667], ["Si", 0.1667, 0.5, 0.107], ["Si", 0.3333, 0.8333, 0.107], ["Si", 0.1667, 1.0, 0.107], ["Si", 0.3333, 0.3333, 0.107], ["Si", 0.5, 0.6667, 0.107], ["Si", 0.5, 0.1667, 0.107], ["Si", 0.6667, 0.5, 0.107], ["Si", 0.8333, 0.8333, 0.107], ["Si", 0.6667, 1.0, 0.107], ["Si", 0.8333, 0.3333, 0.107], ["Si", 0.0, 0.6667, 0.107], ["Si", 0.0, 0.1667, 0.107], ["C", 0.1667, 0.6667, 0.1204], ["C", 0.3333, 0.0, 0.1204], ["C", 0.1667, 0.1667, 0.1204], ["C", 0.3333, 0.5, 0.1204], ["C", 0.5, 0.8333, 0.1204], ["C", 0.5, 0.3333, 0.1204], ["C", 0.6667, 0.6667, 0.1204], ["C", 0.8333, 0.0, 0.1204], ["C", 0.6667, 0.1667, 0.1204], ["C", 0.8333, 0.5, 0.1204], ["C", 0.0, 0.8333, 0.1204], ["C", 0.0, 0.3333, 0.1204], ["Si", 0.1667, 0.6667, 0.1605], ["Si", 0.3333, 0.0, 0.1605], ["Si", 0.1667, 0.1667, 0.1605], ["Si", 0.3333, 0.5, 0.1605], ["Si", 0.5, 0.8333, 0.1605], ["Si", 0.5, 0.3333, 0.1605], ["Si", 0.6667, 0.6667, 0.1605], ["Si", 0.8333, 0.0, 0.1605], ["Si", 0.6667, 0.1667, 0.1605], ["Si", 0.8333, 0.5, 0.1605], ["Si", 0.0, 0.8333, 0.1605], ["Si", 0.0, 0.3333, 0.1605], ["C", 1.0, 0.5, 0.1737], ["C", 0.1667, 0.8333, 0.1737], ["C", 0.0, 0.0, 0.1737], ["C", 0.1667, 0.3333, 0.1737], ["C", 0.3333, 0.6667, 0.1737], ["C", 0.3333, 0.1667, 0.1737], ["C", 0.5, 0.5, 0.1737], ["C", 0.6667, 0.8333, 0.1737], ["C", 0.5, 1.0, 0.1737], ["C", 0.6667, 0.3333, 0.1737], ["C", 0.8333, 0.6667, 0.1737], ["C", 0.8333, 0.1667, 0.1737], ["Si", 1.0, 0.5, 0.214], ["Si", 0.1667, 0.8333, 0.214], ["Si", 0.0, 0.0, 0.214], ["Si", 0.1667, 0.3333, 0.214], ["Si", 0.3333, 0.6667, 0.214], ["Si", 0.3333, 0.1667, 0.214], ["Si", 0.5, 0.5, 0.214], ["Si", 0.6667, 0.8333, 0.214], ["Si", 0.5, 1.0, 0.214], ["Si", 0.6667, 0.3333, 0.214], ["Si", 0.8333, 0.6667, 0.214], ["Si", 0.8333, 0.1667, 0.214], ["C", 0.1667, 0.6667, 0.2274], ["C", 0.3333, 0.0, 0.2274], ["C", 0.1667, 0.1667, 0.2274], ["C", 0.3333, 0.5, 0.2274], ["C", 0.5, 0.8333, 0.2274], ["C", 0.5, 0.3333, 0.2274], ["C", 0.6667, 0.6667, 0.2274], ["C", 0.8333, 0.0, 0.2274], ["C", 0.6667, 0.1667, 0.2274], ["C", 0.8333, 0.5, 0.2274], ["C", 0.0, 0.8333, 0.2274], ["C", 0.0, 0.3333, 0.2274], ["H", 0.1667, 0.6667, 0.2501], ["H", 0.3333, 0.0, 0.2501], ["H", 0.1667, 0.1667, 0.2501], ["H", 0.3333, 0.5, 0.2501], ["H", 0.5, 0.8333, 0.2501], ["H", 0.5, 0.3333, 0.2501], ["H", 0.6667, 0.6667, 0.2501], ["H", 0.8333, 0.0, 0.2501], ["H", 0.6667, 0.1667, 0.2501], ["H", 0.8333, 0.5, 0.2501], ["H", 0.0, 0.8333, 0.2501], ["H", 0.0, 0.3333, 0.2501], ["O", 0.191, 0.9308, 0.907], ["Sc", 0.8381, 0.4891, 0.943], ["Sc", 0.6287, 0.0099, 0.8758], ["O", 0.2935, 0.3185, 0.6722], ["Sc", 0.3288, 0.8431, 0.9371], ["O", 0.8344, 0.6539, 0.9662], ["O", 0.5063, 0.5142, 0.9643], ["Ca", 0.4114, 0.8847, 0.8223], ["O", 0.6747, 0.8433, 0.6171], ["O", 0.7947, 0.2643, 0.6753], ["O", 0.6972, 0.8724, 0.7137], ["O", 0.8552, 0.1895, 0.6153], ["Ca", 0.6212, 0.5443, 0.7654], ["Sc", 0.1464, 0.1583, 0.6429], ["Sc", 0.0226, 0.356, 0.7505], ["O", 0.8053, 0.6775, 0.7337], ["O", 0.8395, 0.663, 0.7923], ["Sc", 0.0891, 0.5043, 0.8233], ["O", 0.9536, 0.4586, 0.91], ["O", 0.1774, 0.3316, 0.6172], ["O", 0.8611, 0.9634, 0.7844], ["O", 0.5857, 0.8356, 0.8513], ["Sc", 0.9332, 0.6248, 0.7076], ["Sc", 0.6477, 0.14, 0.9364], ["O", 0.8856, 0.4643, 0.8265], ["Sc", 0.4679, 0.1242, 0.7615], ["O", 0.6752, 0.5178, 0.8532], ["Ca", 0.6723, 0.2864, 0.7112], ["O", 0.0067, 0.5073, 0.6172], ["O", 0.1765, 0.3814, 0.7219], ["O", 0.325, 0.6487, 0.6177], ["Ca", 0.7132, 0.2162, 0.82], ["O", 0.7716, 0.09, 0.9098], ["O", 0.6329, 0.9903, 0.7989], ["O", 0.4272, 0.9819, 0.6857], ["Sc", 0.9876, 0.3086, 0.6884], ["O", 0.0236, 0.6734, 0.668], ["O", 0.0323, 0.0661, 0.9099], ["O", 0.7813, 0.8146, 0.9111], ["Sc", 0.9121, 0.9965, 0.7017], ["Ca", 0.6373, 0.684, 0.8738], ["O", 0.1734, 0.8513, 0.9642], ["O", 0.5195, 0.0777, 0.8507], ["O", 0.494, 0.995, 0.9648], ["O", 0.1886, 0.5148, 0.6701], ["O", 0.9572, 0.6713, 0.8752], ["Sc", 0.7694, 0.9462, 0.8243], ["Ca", 0.975, 0.2328, 0.8848], ["O", 0.635, 0.3088, 0.6179], ["Sc", 0.8627, 0.6498, 0.8341], ["O", 0.1062, 0.057, 0.7209], ["Ca", 0.8111, 0.4466, 0.6456], ["Sc", 0.7656, 0.4538, 0.8839], ["Sc", 0.1598, 0.0238, 0.9419], ["O", 0.3164, 0.6741, 0.965], ["O", 0.9037, 0.1658, 0.7253], ["Sc", 0.1549, 0.506, 0.9426], ["Sc", 0.6634, 0.6469, 0.7018], ["O", 0.1919, 0.6993, 0.8385], ["Sc", 0.3351, 0.4858, 0.6423], ["Ca", 0.4389, 0.1113, 0.644], ["O", 0.9929, 0.9939, 0.9662], ["Sc", 0.1631, 0.6506, 0.6409], ["O", 0.1609, 0.8196, 0.6181], ["Ca", 0.9723, 0.86, 0.7625], ["Ca", 0.8585, 0.4733, 0.7769], ["O", 0.1612, 0.3492, 0.9635], ["Sc", 0.0046, 0.829, 0.6445], ["Sc", 0.2854, 0.2698, 0.7134], ["O", 0.252, 0.6635, 0.9121], ["O", 0.0027, 0.9883, 0.6175], ["Sc", 0.2363, 0.9686, 0.7037], ["O", 0.6852, 0.8365, 0.9644], ["O", 0.4739, 0.4964, 0.7243], ["O", 0.3265, 0.1619, 0.9636], ["O", 0.9287, 0.4512, 0.7274], ["O", 0.8293, 0.6663, 0.6185], ["O", 0.9714, 0.134, 0.6697], ["Sc", 0.8486, 0.0003, 0.9374], ["O", 0.0054, 0.5105, 0.9671], ["O", 0.3101, 0.1673, 0.6169], ["Sc", 0.5306, 0.9125, 0.7109], ["O", 0.642, 0.2621, 0.9024], ["O", 0.7201, 0.5417, 0.9157], ["O", 0.613, 0.3302, 0.7725], ["O", 0.3731, 0.73, 0.7252], ["Sc", 0.3402, 0.5613, 0.7032], ["Sc", 0.7627, 0.055, 0.7634], ["O", 0.8165, 0.147, 0.9642], ["O", 0.1173, 0.5233, 0.7797], ["O", 0.6834, 0.3224, 0.9645], ["O", 0.5139, 0.9961, 0.6179], ["O", 0.3942, 0.1638, 0.7246], ["O", 0.8642, 0.8407, 0.8503], ["O", 0.5062, 0.5158, 0.6173], ["O", 0.8287, 0.8003, 0.6714], ["O", 0.8157, 0.1178, 0.8491], ["O", 0.109, 0.7933, 0.728], ["Ca", 0.2357, 0.7416, 0.7586], ["O", 0.1662, 0.0001, 0.6663], ["Sc", 0.6764, 0.6592, 0.9441], ["Sc", 0.9703, 0.8672, 0.8889], ["Sc", 0.1168, 0.6147, 0.8801], ["O", 0.5941, 0.0665, 0.74], ["O", 0.5062, 0.632, 0.6709], ["O", 0.4845, 0.9742, 0.9095], ["Sc", 0.6685, 0.6898, 0.6392], ["Ca", 0.4113, 0.1108, 0.8873], ["O", 0.1103, 0.4373, 0.8613], ["Ca", 0.7213, 0.0479, 0.6448], ["O", 0.8648, 0.2552, 0.7796], ["O", 0.3278, 0.9515, 0.7821], ["O", 0.7265, 0.5027, 0.6883]]}, "definitions": "The barrier for holes is the channel's valence edge less the insulator's, and that for electrons is the insulator's conduction edge less the channel's. By our own rule, the glass's valence edge passes over one filled level for every 20 anions, which in oxides usually puts it 0.2 to 0.7 eV under the highest, and with nitrogen can put it further. Its conduction edge passes over up to as many empty levels that are spread over fewer than ten atoms.", "run_times": ["r²SCAN and HSE06 on the channel's crystal (8 atoms): 8 s on 16 vCPUs (Intel Xeon).", "melt, quench and vibrations of the glass with PET-MAD, 6 runs (108 atoms): 1,575 to 2,418 s each on 4 vCPUs (AMD EPYC, Intel Xeon).", "r²SCAN relaxation of the glass in the DFT code, 6 runs (108 atoms): 128 to 762 s each on 16 vCPUs (AMD EPYC, Intel Xeon).", "levels of the glass in the DFT code, once with HSE06 and twice with dielectric-dependent PBE0, 6 runs (108 atoms): 433 to 566 s each on 16 vCPUs (AMD EPYC, Intel Xeon).", "melt and quench of the insulator on the channel with PET-MAD, 10 runs (281 atoms): 649 to 3,002 s each on 16 vCPUs (AMD EPYC, Intel Xeon).", "r²SCAN relaxation of the stack in the DFT code, 10 runs (377 atoms): 281 to 489 s each on 16 vCPUs (Intel Xeon)."]}